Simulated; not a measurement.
{"material": "bilayer WAg₂S₄", "family": "van der Waals bilayers", "design": {"layer": "WAg2S4"}, "joint": "bilayer WAg₂S₄", "method": "Two layers in vacuum, at 0 K, with their atoms and lattice relaxed in r²SCAN+rVV10 (PAW, 500 eV, and 700 eV for the lattice). They are also pressed up to 1.2 Å closer and relaxed again, and the lower minimum is kept. Stiffnesses are those between the layers' centres of mass, with each plane of atoms free to move as a whole, and that for shear is the mean of two directions. The parted layers keep the joint's lattice. Where a crystal has two unlike gaps that alternate, only one is calculated. Band gaps are found on a k-mesh, where any spin–orbit shift is r²SCAN's, and any shift to HSE06 is interpolated from a mesh that may be coarser. Energies and forces have no spin–orbit coupling or dipole correction. No other stacking, magnetic order or charge-density wave is sought.", "check_against_measurements": {"summary": "Against the shear modes of few-layer graphene, hBN and 18 stacks of chalcogenides, measured by Raman scattering or pump and probe, the mean shear stiffness was 38% off in a change between two of them, and it met the check's bar only without Bi₂Te₃ (Zhao et al., 2014), which had been set aside beforehand. It was too low in every case, and by 26 to 62% in the tellurides, among them MnBi₂Te₄ (Bartram et al., 2022), the only magnet or ternary, and one crystal's softer direction was threefold off (Froehlicher et al., 2017). Against breathing modes the normal stiffness was too low in 17 of 20 crystals, and most of its error is from Bi₂Te₃ and MnBi₂Te₄, whose measurements others contradict. The gap was 0.15 Å wider on average than 26 bulk crystals' (Crystallography Open Database), or 0.08 Å without the four whose outermost atoms are pnictogens. The work of separation missed its bar, and at 0.19 J/m² off in a change did no better than predicting none.", "properties": {"shear stiffness": {"bar": "met", "least_change_taken_as_resolved": "40%"}, "normal stiffness": {"bar": "missed, with an error in a change of 76% on all 20 crystals, against a bar of 28%, and 104% for predicting no change", "least_change_taken_as_resolved": "80%"}, "gap between the layers": {"bar": "missed, with an error in a change of 0.33 Å, against a bar of 0.15, and 0.64 for predicting no change", "least_change_taken_as_resolved": "0.35 Å"}}, "failed": {"work of separation": "an error in a change of 0.19 J/m², against a bar of 0.10 and 0.19 for predicting no change"}}, "start": "The layers began as they lie in a library's structure of the crystal, which a learned potential had relaxed. The library doesn't list that structure as measured. Their gap began at 3.04 Å. Once relaxed, they were pressed 1.2 Å closer and relaxed again, which led to the same energy, within 0.002 J/m².", "spins": "The calculation has no spin polarisation.", "k_mesh": [9, 9], "values": {"normal_stiffness_GPa_per_nm": 44.4, "breathing_mode_per_cm": 31.3, "breathing_mode_share_of_rigid_motion": 1.0, "shear_stiffness_GPa_per_nm": 13.0, "shear_modes_per_cm": [17.0, 17.0], "gap_between_outermost_nuclei_angstrom": 2.541, "nearest_atoms": "S–S", "nearest_distance_angstrom": 3.56, "work_of_separation_J_per_m2": 0.221, "rigid_pull_angstrom_and_J_per_m2": [[-0.358, 0.0424], [-0.178, 0.0089], [0.002, 0.0], [0.182, 0.0067], [0.362, 0.0221], [0.542, 0.0418], [0.722, 0.0625], [0.902, 0.0826], [1.082, 0.101]], "one_layer_as_it_lies_in_the_joint": {"method": "HSE06 plus r²SCAN's spin–orbit shift", "band_gap_eV": 2.34}, "bilayer": {"method": "HSE06 plus r²SCAN's spin–orbit shift", "band_gap_eV": 2.13}}, "structure_before_relaxing": {"lattice_angstrom": [[5.9545, 0.0, 0.0], [0.0, 5.9545, 0.0], [0.0, 0.0, 22.68]], "symbols": ["Ag", "S", "W", "S", "S", "S", "Ag", "Ag", "S", "W", "S", "S", "S", "Ag"], "positions_angstrom": [[2.977, 0.0, 8.438], [4.7, 1.254, 7.055], [0.0, 0.0, 8.438], [4.7, 4.7, 9.821], [1.254, 1.254, 9.821], [1.254, 4.7, 7.055], [0.0, 2.977, 8.438], [2.977, 0.0, 14.242], [4.7, 1.254, 12.859], [0.0, 0.0, 14.242], [4.7, 4.7, 15.625], [1.254, 1.254, 15.625], [1.254, 4.7, 12.859], [0.0, 2.977, 14.242]], "layer": [0, 0, 0, 0, 0, 0, 0, 1, 1, 1, 1, 1, 1, 1]}, "structure": {"lattice_angstrom": [[5.8684, 0.0, 0.0], [0.0, 5.8684, 0.0], [0.0, 0.0, 22.68]], "symbols": ["Ag", "S", "W", "S", "S", "S", "Ag", "Ag", "S", "W", "S", "S", "S", "Ag"], "positions_angstrom": [[2.934, 0.0, 8.696], [4.621, 1.248, 7.305], [0.0, 0.0, 8.68], [4.624, 4.624, 10.068], [1.245, 1.245, 10.068], [1.248, 4.621, 7.305], [0.0, 2.934, 8.696], [2.934, 0.0, 13.982], [4.624, 1.245, 12.61], [0.0, 0.0, 13.998], [4.621, 4.621, 15.373], [1.248, 1.248, 15.373], [1.245, 4.624, 12.61], [0.0, 2.934, 13.982]], "layer": [0, 0, 0, 0, 0, 0, 0, 1, 1, 1, 1, 1, 1, 1]}, "run_times": ["r²SCAN+rVV10 relaxation of the lattice in the DFT code, 2 runs (14 atoms): 64 to 102 s each on 16 vCPUs (AMD EPYC).", "r²SCAN+rVV10 relaxation, 3 runs (7 to 14 atoms): 8 to 80 s each on 16 vCPUs (AMD EPYC).", "r²SCAN+rVV10 single points, 7 runs (14 atoms): 24 to 300 s each on 16 vCPUs (AMD EPYC, Intel Xeon).", "r²SCAN+rVV10 band edges, 4 runs (7 to 14 atoms): 4 to 24 s each on 16 vCPUs (AMD EPYC, Intel Xeon).", "r²SCAN spin–orbit band edges (7 atoms): 51 s on 16 vCPUs (AMD EPYC).", "HSE06 band edges, 2 runs (7 to 14 atoms): 38 to 75 s each on 16 vCPUs (AMD EPYC).", "r²SCAN spin–orbit band edges (14 atoms): 61 s on 60 vCPUs (AMD EPYC)."]}